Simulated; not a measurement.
{"formula": "HfNbMn", "space_group": "Imma", "property": "orbital make-up of the electronic states", "method": {"name": "r²SCAN, with Löwdin's projections of the states", "program": "our DFT code", "known_error": "In our tests on 61 crystals, our DFT code and VASP agreed within 0.05 eV on a centre and 1 point on a share nine times in ten, but another choice of orbitals often changes a share by 10 to 60% of itself, and typically moves a centre by 0.1 eV, or by 0.3 for an early metal's d and 0.7 for a metal's p."}, "notes": ["Our DFT code projects the states on free atoms' orbitals, made orthogonal by Löwdin's method, and our own script averages over energy, so counts and shares are approximate.", "A shell's centre is the mean energy of the middle 80% of its filled states, over all its element's atoms, and its marks are the means around their 10% and 90% points. Its count includes its share of the bonds, so a formally empty shell has one too.", "Energies are from the Fermi level, and states are counted down to −12 eV, or −17 for Hf 5d and Nb 4d. A shell may have gaps between its marks, so its centre is a mean and needn't be a level. Weight in a distant band can pull a mark far out, and the centre too.", "Densities of states are of both spins, and are converged to about 5%, except beside narrow peaks and in dips. Those at the Fermi level are averaged over about 0.1 eV, so beside a steep edge they take in its tail.", "The rest of the states lies in shells that aren't named, such as most elements' outer s, or in no orbital, as between the atoms. Most metals' empty p shells aren't projected on, so their neighbours' counts and shares take in part of that weight.", "These states are calculated without spin–orbit coupling, which would split Hf 5d.", "The remaining notes are on the crystal's structure and ground state.", "r²SCAN can give a metal moments that are too large, or that the real one lacks, and can choose the wrong order."], "structure": {"cell": {"a": 5.249, "b": 5.33, "c": 7.629}, "sites": [["Hf", "4e", 0, 0.25, 0.6236], ["Nb", "4a", 0, 0, 0], ["Mn", "4c", 0.25, 0.25, 0.25]], "relaxed_in": "r²SCAN", "starting_structure": "a calculated one from the Alexandria database"}, "values": {"filled_shells": {"Hf 5d": {"electrons_per_atom": 3.0, "centre_eV": -1.56, "lower_mark_eV": -3.7, "upper_mark_eV": -0.3}, "Nb 4d": {"electrons_per_atom": 4.5, "centre_eV": -1.88, "lower_mark_eV": -3.9, "upper_mark_eV": -0.5}, "Mn 3d": {"electrons_per_atom": 5.6, "centre_eV": -2.53, "lower_mark_eV": -3.7, "upper_mark_eV": -0.7}}, "states_at_the_fermi_level_per_eV_per_atom": 0.6, "mean_states_per_eV_per_atom_in_ranges_from_the_fermi_level": {"−1.5 to 0 eV": 1.23, "−0.3 to 0 eV": 0.97, "0 to 0.3 eV": 0.75, "0 to 1.5 eV": 0.99}, "shares_at_the_fermi_level_percent": {"Mn 3d": 30, "Hf 5d": 30, "Nb 4d": 29, "the rest": 11}, "states_at_the_fermi_level_per_eV_per_atom_of_its_element": {"Hf 5d": 0.54, "Nb 4d": 0.53, "Mn 3d": 0.54}}, "ground_state": {"method": "r²SCAN", "program": "our DFT code", "energy_above_hull_meV_per_atom": 50, "magnetic_order": "antiferromagnetic"}, "notes_on_the_results": {"notes": ["Within 1.5 eV of the Fermi level the density of states, per eV and atom and averaged over about 0.1 eV, is highest (1.77) at −0.75 eV. It stays above half of that from −1.93 to −0.12 eV, which reaches beyond those 1.5 eV. Within 1.5 eV of the Fermi level it is lowest (0.60) at the Fermi level."]}, "run_times": {"this_property": ["Our DFT code, r²SCAN single point with density of states (12 atoms, 245 k-points, 1,521-point k-mesh for the density of states, spin-polarised): 62 s on 16 vCPUs (AMD EPYC)."]}}